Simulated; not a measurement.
{"formula": "LaOSe", "space_group": "Cmce", "property": "Bader charges", "method": {"name": "r²SCAN, with Bader's analysis of the density", "program": "our DFT code", "known_error": "In our tests on over 100 crystals, our DFT code's and VASP's mean charges of an element differed by 0.01 e in the median, and by about 0.3 e at most, in perchlorates, where our DFT code's match a calculation with all the electrons."}, "notes": ["A Bader charge is not an oxidation state: in a salt it's usually smaller, and in an alloy it also counts how the atoms share the space.", "Our own script averages the atoms' charges, and gives any maximum of the density on a bond between two like atoms of a non-metal or metalloid to those atoms."], "structure": {"cell": {"a": 13.621, "b": 6.086, "c": 6.082}, "sites": [["La", "8d", 0.1666, 0, 0], ["O", "8e", 0.25, 0.2432, 0.25], ["Se", "8f", 0, 0.1385, 0.6392]], "relaxed_in": "r²SCAN", "starting_structure": "a calculated one, made by putting other elements into a structure from the Materials Project or the Crystallography Open Database and relaxing it with the learned potential PET-OMat"}, "values": {"mean_charges_e": {"La": 2.05, "O": -1.37, "Se": -0.68}, "mean_basin_volumes_Å3": {"La": 19.8, "O": 15.4, "Se": 27.8}}, "ground_state": {"method": "r²SCAN", "program": "our DFT code", "energy_above_hull_meV_per_atom": 29, "magnetic_order": "none"}, "notes_on_the_results": {"notes": ["The remaining notes are on the crystal's structure and ground state.", "At its size, the gap in r²SCAN is typically 20 to 40% too narrow, by our tests, and can be under half the real one."]}, "run_times": {"this_property": ["Our DFT code, r²SCAN single point with Bader charges (12 atoms, 144 k-points): 26 s on 4 vCPUs (AMD EPYC)."]}}